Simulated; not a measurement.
{"property": "core-level binding energies and their shifts (XPS)", "surface": "TiN(111), with a full layer of O in the places of the next N, and H on one O in three", "series": ["Core levels after adsorption of compounds of Mo on TiN(111), with a full layer of O in the places of the next N, and H on one O in three, changing the ligands", "Core levels after adsorption of the compounds MCl5 on TiN(111), with a full layer of O in the places of the next N, and H on one O in three, changing the central atom M", "Core levels after adsorption of MoCl5 on the metals, nitrides and oxides that meet in selective deposition, changing the surface", "Core levels after adsorption of MoCl5 on TiN(111), changing how the surface is ended"], "slab": "The slab was cut from the bulk crystal, with 7 atomic layers, of which 4 are Ti. The lowest 3 are held at the bulk's places. A held layer of O covers its back. Here its cell has 48 Ti, 36 N, 24 O, 4 H, Mo and 5 Cl in all, on 0.93 nm², which makes 1.08 of the added species per nm². The full, ordered layer is an idealised ending.", "definition": "A binding energy is the energy that takes one electron out of that atom's core shell, with the other electrons relaxed and the nuclei held, as in the main line of an X-ray photoelectron spectrum (XPS). It counts from the Fermi level. For a shift from a gas, the clean face's work function is added. A shift is this line less the other, so that a positive one is a higher binding energy. Its initial-state part is the change in the depth of the shell's Kohn–Sham level without a hole, and its final-state part is the rest, which is negative where the hole is better screened. Satellites, multiplets and vibrations are left out.", "method": "Plane-wave PAW DFT in VASP 6.6.1, in r²SCAN, RPBE and PBEsol, all on that one structure, with a cutoff of 450 eV, real-space projectors, Gaussian smearing of 0.15 eV, a shifted 3×3 mesh, and the Coulomb kernel cut off across the vacuum. The PAW files are Ti_sv, N_GW, O, H, Mo_sv and Cl_GW. Each energy is the difference of two self-consistent total energies, with and without the hole (ΔSCF). The hole is spherical and has no spin, and the rest of the core is frozen. The runs are spin-polarised, with a free moment. The electron goes to the Fermi level. Our own classical correction, for a charge and its mirror image with the calculated dipole, takes out the repulsion of the hole's periodic images. Where a run lost the species' moment, it was started again with a moment held at first and then freed, and the lower state is used, unless that start failed or strongly magnetised the slab. Charges are Bader's, from critic2, and count the hole's own. They're only a rough guide to a shift, since a hole makes its atom's basin swell, and the border between two atoms of one element moves easily. So a species' gain of Bader electrons overstates what the hole draws from the slab, most of all where its atom is bonded to the surface. A bond here is a distance within about 0.4 Å of the sum of two covalent radii.", "scale": "The calculation gives only differences, so each functional is made to match one measured line of each element, which no shift depends on: Mo 3d5/2 at 227.9 eV from the Fermi level in molybdenum (as given by the X-Ray Data Booklet); Cl 2p3/2 at 207.39 eV in HCl gas (as given by Beach, 1985); Ti 2p3/2 at 453.8 eV from the Fermi level in titanium (as given by the X-Ray Data Booklet); O 1s at 539.9 eV in H2O gas (as given by Ozaki et al., 2016); N 1s at 405.52 eV in NH3 gas (as given by Jana and Herbert, 2023).", "known_errors": "Our lab check was on faces of metals, clean and with atoms or small molecules. r²SCAN missed 19 measured shifts of the substrate's own top atoms by 0.07 eV on average, or 20% of their mean size (RPBE by 0.06 eV and PBEsol by 0.06 eV), and by 0.1 at most, and had the right sign in 15 of the 15 of 0.2 eV or more. It missed 34 binding energies by 0.20 eV on average, or 0.05% (RPBE by 0.26 eV and PBEsol by 0.27 eV), and by 0.7 at most. In a change of those from one species or surface to another it missed by 0.29 eV, or 23% of the changes' mean size. That met our own marks. It had no case like this one, with such a species on this sort of substrate, so these values' errors may be larger. A transition metal's own line in a compound is less sure: r²SCAN missed 6 measured shifts of Ti, Cr, Fe and Co between gases by 0.45 eV on average, or 18% (HSE06 by 0.30 eV). The scale of Mo and Ti is set in a metallic crystal, and carries over to other materials less well. On such scales r²SCAN's binding energies of gases were off from measurements by -0.1 to +0.1 eV for Sn, -1.2 to -0.3 eV for Ti, -1.1 to -0.3 eV for Cr, +0.3 to +0.4 eV for Fe and +0.2 to +0.9 eV for Co (at most 0.3%), and no other element was tested. A distance between such a line and another element's has that error too, and shifts between like compounds should be surer. On the molecules by which we chose the PAW files, r²SCAN's shifts differed on average from those of all-electron PySCF, whose whole core relaxes, by 0.17 eV for Mo (3%; 4 molecules; 0.04 eV in the final-state part alone), 0.09 eV for Cl (3%; 7 molecules; 0.03 eV in the final-state part alone), 0.09 eV for Ti (3%; 3 molecules; 0.10 eV in the final-state part alone), 0.03 eV for O (2%; 8 molecules; 0.05 eV in the final-state part alone) and 0.04 eV for N (1%; 8 molecules; 0.02 eV in the final-state part alone). In tests on Al, Cu or Ru, a line moved by 0.02 eV on average and 0.07 at most with the holes twice as far apart, at the same coverage (6 holes, in PBEsol); by 0.01 eV on average and 0.02 at most with a finer k-mesh (6 holes, in PBEsol); by 0.04 eV on average and 0.14 at most with a cutoff of 600 eV and exact projectors (6 holes, in r²SCAN). At the top of a tall species the holes' distance moved one by 0.11 eV. No thicker slab of a metal was tested. No shift of a surface species from a free molecule was checked against measurements, and such a one also has the error of the face's vacuum level. The lines are for this coverage, and include the field of the species in the other cells. In three PBEsol tests outside metals, a quarter of the coverage moved a line by 0.14 to 0.37 eV, or 14 to 27% of the species' change to the vacuum level. A line also depends on its structure: bonds 0.02 Å shorter moved one molecule's Hf 4f by 0.22 eV.", "substrate": {"about": "Its own lines are of a hole in a supercell of 128 atoms of the bulk crystal, at the slab's calculated lattice. The scales' crystals have lattices of their own, so even a pure metal's line can differ a little from the one that sets its scale.", "binding_energy_eV": {"Ti 2p3/2": {"r²SCAN": 454.73, "RPBE": 454.75, "PBEsol": 454.76}, "N 1s": {"r²SCAN": 397.22, "RPBE": 397.22, "PBEsol": 397.43}}, "clean_face's_work_function_eV": {"r²SCAN": 3.48, "RPBE": 3.35, "PBEsol": 3.56}, "work_function_with_the_species_in_r²SCAN_eV": 5.99}, "lines": [{"line": "Mo 3d5/2", "atom": "Mo1", "which_is": "Mo in MoCl5, bonded to H and 5 Cl, and to Ti of the surface", "atoms_like_it_with_itself": 1, "bond_lengths_ang": {"H": [1.74], "Cl": [2.26, 2.27, 2.34, 2.58, 2.62], "surface Ti": [3.08]}, "height_over_the_clean_face's_outermost_heavy_atom_ang": 3.4, "doubt": "The atom has a moment, so its measured line is split by the hole's spin, and this is only about the mean of those parts.", "binding_energy_eV": {"r²SCAN": 228.58, "RPBE": 228.61, "PBEsol": 228.62}, "shifts": [{"from": "free Mo(CO)6's Mo bonded to 6 C", "eV": {"r²SCAN": -2.78, "RPBE": -2.75, "PBEsol": -2.62}, "initial-state_part_in_r²SCAN_eV": 0.21, "final-state_part_in_r²SCAN_eV": -2.99}], "in_r²SCAN": {"bader_charge_without_and_with_the_hole_e": [1.79, 1.49], "species'_gain_of_bader_electrons_with_the_hole": 1.01, "moment_without_and_with_the_hole_muB": [1.64, 2.26], "correction_for_the_hole's_images_already_included_eV": 0.0}}, {"line": "Cl 2p3/2", "atom": "Cl2", "which_is": "Cl in MoCl5, bonded to Mo, and to Ti of the surface", "atoms_like_it_with_itself": 2, "bond_lengths_ang": {"Mo": [2.62], "surface Ti": [2.47]}, "hydrogen_bonds": ["accepted from O, 2.28 Å from the H"], "height_over_the_clean_face's_outermost_heavy_atom_ang": 2.5, "binding_energy_eV": {"r²SCAN": 198.32, "RPBE": 198.33, "PBEsol": 198.42}, "shifts": [{"from": "free HCl's Cl bonded to H", "eV": {"r²SCAN": -5.59, "RPBE": -5.71, "PBEsol": -5.41}, "initial-state_part_in_r²SCAN_eV": -1.93, "final-state_part_in_r²SCAN_eV": -3.66}], "in_r²SCAN": {"bader_charge_without_and_with_the_hole_e": [-0.61, 0.0], "species'_gain_of_bader_electrons_with_the_hole": 0.67, "correction_for_the_hole's_images_already_included_eV": -0.01}}, {"line": "Cl 2p3/2", "atom": "Cl3", "which_is": "Cl in MoCl5, bonded to Mo", "atoms_like_it_with_itself": 3, "bond_lengths_ang": {"Mo": [2.34]}, "hydrogen_bonds": ["accepted from O, 2.19 Å from the H"], "height_over_the_clean_face's_outermost_heavy_atom_ang": 3.0, "binding_energy_eV": {"r²SCAN": 197.95, "RPBE": 198.05, "PBEsol": 198.14}, "shifts": [{"from": "free HCl's Cl bonded to H", "eV": {"r²SCAN": -5.96, "RPBE": -5.99, "PBEsol": -5.69}, "initial-state_part_in_r²SCAN_eV": -2.27, "final-state_part_in_r²SCAN_eV": -3.69}], "in_r²SCAN": {"bader_charge_without_and_with_the_hole_e": [-0.55, 0.04], "species'_gain_of_bader_electrons_with_the_hole": 0.77, "range_of_the_like_atoms'_initial-state_shifts_from_this_one_eV": [-0.09, 0.09], "correction_for_the_hole's_images_already_included_eV": -0.01}}, {"line": "Ti 2p3/2", "atom": "Ti4", "which_is": "surface Ti bonded to H and 3 O, and to 2 Cl and Mo of the species", "atoms_like_it_with_itself": 1, "bond_lengths_ang": {"H": [1.86], "O": [1.88, 1.88, 1.91], "species Cl": [2.39, 2.47], "species Mo": [3.08]}, "height_over_the_clean_face's_outermost_heavy_atom_ang": 0.8, "binding_energy_eV": {"r²SCAN": null, "RPBE": null, "PBEsol": null}}, {"line": "O 1s", "atom": "O5", "which_is": "surface O bonded to 3 Ti", "atoms_like_it_with_itself": 1, "bond_lengths_ang": {"Ti": [1.88, 1.98, 2.0]}, "height_over_the_clean_face's_outermost_heavy_atom_ang": -0.1, "binding_energy_eV": {"r²SCAN": 530.31, "RPBE": 530.17, "PBEsol": 530.4}, "in_r²SCAN": {"bader_charge_without_and_with_the_hole_e": [-1.19, -0.78], "correction_for_the_hole's_images_already_included_eV": 0.0}}], "agreement_of_the_functionals": {"shifts_whose_sign_they_agree_on": 3, "shifts_whose_sign_they_disagree_on": 0, "their_mean_span": "0.25 eV, or 5% of the shifts' mean size"}, "clean_face's_top_atoms'_binding_energies_in_r²SCAN_eV": ["O bonded to H and 3 Ti, 0.0 Å deep: 532.67", "Ti bonded to 3 O and 3 N, 1.1 Å deep: 455.04", "O bonded to 3 Ti, 0.1 Å deep: 530.14", "Ti bonded to 6 N, 3.6 Å deep: 454.60"], "structure": {"about": "In Å, with z along the outward normal. The atoms with lines are numbered, and the rest of the species and the slab's nearest atoms follow.", "cell_ang": [[10.347, 0.0, 0.0], [-5.174, 8.961, 0.0], [0.0, 0.0, 25.0]], "atoms": ["Mo1 0.00 0.00 0.00", "Cl2 0.07 -2.46 -0.88", "Cl3 2.30 0.26 -0.33", "Ti4 -1.22 -1.20 -2.57", "O5 -2.01 0.25 -3.46", "H -0.13 0.06 -1.73", "Cl -2.44 -0.54 -0.62", "Cl -0.36 2.23 0.09", "Cl -0.35 -0.97 2.02", "O -2.05 -2.68 -3.38", "O 0.44 -1.19 -3.52", "Ti -1.19 1.74 -4.48", "Ti -3.74 0.27 -4.48", "H 2.94 0.28 -2.42", "H -4.64 4.89 -2.43", "O 0.51 1.78 -3.53", "N -2.92 1.77 -5.70", "N -0.32 0.36 -5.77", "N -2.98 -1.20 -5.75", "O -4.64 -1.20 -3.50", "O -2.05 3.27 -3.53", "O -4.65 1.77 -3.52", "O -4.65 4.77 -3.40", "Ti 1.27 0.27 -4.56", "O 3.08 0.29 -3.40", "Ti -2.04 0.26 -6.87", "Ti -3.71 -2.61 -4.53", "Ti -1.26 -4.12 -4.53", "Ti 1.35 -2.61 -4.54", "Ti -3.74 3.21 -4.49"]}, "run_times": ["the ground state of a slab in VASP, in PBEsol and then RPBE and then r²SCAN (118 atoms): 13,012 s on 16 vCPUs (AMD EPYC).", "the ground state of a slab in VASP, in r²SCAN and then RPBE and then PBEsol (118 atoms): 4,007 s on 16 vCPUs (AMD EPYC).", "a core hole of a slab in VASP, in PBEsol and then RPBE and then r²SCAN, 5 runs (118 atoms): 9,712 to 10,667 s each on 16 vCPUs (AMD EPYC, Intel Xeon)."]}